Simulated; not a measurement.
{"formula": "GaSiO3", "space_group": "P-31m", "property": "refractive index and optical absorption", "method": {"name": "r²SCAN by independent particles, moved to HSE06's gap, without excitons, local fields, phonons or spin–orbit coupling", "program": "dft", "known_error": "In our tests on 54 crystals with direct gaps over 1.2 eV, it missed the refractive index measured below the gap by 3% on average, while Abbe numbers were about a quarter too high, and absorption near the edge was often only half the measured."}, "notes": ["The remaining notes are on the crystal's structure and ground state.", "The gap in r²SCAN is typically 20 to 30% too narrow, by our tests."], "structure": {"cell": {"a": 4.656, "c": 6.083}, "sites": [["Ga", "2e", 0, 0, 0.3036], ["Si", "2c", "1/3", "2/3", 0], ["O", "6k", 0.3648, 0, 0.16]], "relaxed_in": "r²SCAN", "starting_structure": "a calculated one from the Alexandria database"}, "values": {"refractive_index_at_long_wavelengths": 1.78, "electronic_permittivity": 3.17, "refractive_index_at_589_nm": 1.8, "refractive_index_at_589_nm_by_polarisation": {"across c": 1.79, "along c": 1.84}, "birefringence_at_long_wavelengths": 0.044, "birefringence_at_589_nm": 0.053, "abbe_number": 45, "onset_of_direct_absorption_at_1_per_μm_eV": 5.48, "onset_above_band_gap_eV": 0.03, "onset_of_direct_absorption_at_10_per_μm_eV": 6.38, "direct_absorption_at_589_nm_per_μm": 0, "efficiency_of_an_ideal_solar_cell_0.5_μm_thick_by_direct_absorption_percent": 0.0}, "ground_state": {"method": "r²SCAN", "program": "dft", "energy_above_hull_meV_per_atom": 59, "magnetic_order": "none"}, "notes_on_the_results": {"notes": ["Every transition is moved up by 0.86 eV, which makes the least direct gap 5.44 eV, as in HSE06. That is also its band gap.", "The transition across r²SCAN's least direct gap, at A, is allowed: its Kane energy 2|p|²/m is 4.68 eV, as a mean over polarisations (0.00 across c and 14 along c).", "Some polarisation reaches 1 per μm at 5.44 eV, and at 6.34 eV all of them do, a spread of 0.89 eV. By axis, it is first reached at 6.34 eV across c and 5.44 eV along c.", "Up to 12 eV, the mean ε₂, smoothed, has peaks of 3.7 at 7.6 eV, 2.3 at 8.9 eV and 2.2 at 9.7 eV.", "The onsets share the error of HSE06's gap. In our tests on crystals other than halides to which it gave 4 to 6 eV, HSE06 missed 14 measured band gaps by 0.4 eV on average, nearly always too narrow, and 28 edges of absorption by as much, either way."]}, "run_times": {"this_property": ["HSE06 single point with band energies (10 atoms, 48 k-points, bands at 2 k-points): 14 s on 16 vCPUs (Intel Xeon).", "r²SCAN single point with independent-particle optics, 2 runs (10 atoms, 180 k-points): 6 s (1 k-point for the optics, 18 empty bands) and 3.8 min (27 empty bands) on 4 vCPUs (AMD EPYC).", "Together these used 19 vCPU-minutes."]}}